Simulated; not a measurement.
{"formula": "Ba2Zn2O2TeSe", "space_group": "P3m1", "property": "large polarons", "method": {"name": "r²SCAN, by Fröhlich's model and Feynman's solution of it, from the band masses, the Born charges and the vibrations at Γ", "program": "dft", "known_error": "In our tests on six simple semiconductors and halides, the electrons' coupling lay within 20% of the value that follows from measurements in five (listed by Devreese, arXiv:cond-mat/0004497) and was half of it in CuCl (whose measured phonon we took from memory), and holes, edges of d or f bands and compounds of Pb, Bi or Po weren't tested."}, "notes": ["Spin–orbit coupling is left out. Where an edge is made of the levels of Te or Se, other than s levels, it can change that carrier's mass severalfold, and the other values change with the mass.", "Masses are in electron masses, at the polar phonons' energy from each band edge, and α is the Fröhlich coupling. The model leaves out short-range forces, which can trap a carrier whatever its α.", "The remaining notes are on the crystal's structure and ground state.", "The gap of an oxide of Zn, Cd, In or tetravalent Sn in r²SCAN is often half the real one.", "With spin–orbit coupling a gap in r²SCAN is usually too narrow, so it needn't be nearer the real one than the gap without."], "caution": "Some of these results are doubtful; see the notes after them.", "structure": {"cell": {"a": 4.248, "c": 12.517}, "sites": [["Ba", "1a", 0, 0, 0], ["Ba", "1b", "1/3", "2/3", 0.4819], ["Zn", "1c", "2/3", "1/3", 0.2711], ["Zn", "1c", "2/3", "1/3", 0.7892], ["O", "1c", "2/3", "1/3", 0.4217], ["O", "1c", "2/3", "1/3", 0.9403], ["Te", "1a", 0, 0, 0.7044], ["Se", "1b", "1/3", "2/3", 0.2038]], "relaxed_in": "r²SCAN", "starting_structure": "a calculated one from the Open Quantum Materials Database"}, "values": {"electron_frohlich_coupling": 1.17, "electron_polaron_binding_meV": 38, "electron_polaron_mass_m_e": 0.32, "hole_frohlich_coupling": 2.15, "hole_polaron_binding_meV": 71, "hole_polaron_mass_m_e": 1.4, "mean_longitudinal_polar_phonon_meV": 32}, "ground_state": {"method": "r²SCAN", "program": "dft", "energy_above_hull_meV_per_atom": 43, "magnetic_order": "none"}, "notes_on_the_results": {"notes": ["ε∞ is 5.25 and ε₀ is 11.6, and 1/ε∞ − 1/ε₀, as a mean over directions, is 0.104. The longitudinal polar modes that screen most lie between 18 and 68 meV. One mean stands for them only roughly.", "Electrons, at Γ: the conductivity mass is 0.25, and α uses ⟨√m⟩² = 0.27. Summed over the polar modes, α is 1.17, and with a mean phonon of 32 meV the length √(ħ/2mω) is 20.7 Å. The polaron is bound by 38.3 meV, and its mass is 0.32. With the band's anisotropy, the coupling adds to the polaron's mass, to first order, as α = 1.32 would in a round band. By direction and band, the masses run from about 0.18 to 0.95 or more, so one mass stands for them only roughly.", "Holes, at Γ: the conductivity mass is 0.72, and α uses ⟨√m⟩² = 0.91, over 2 bands. Summed over the polar modes, α is 2.15, and with a mean phonon of 32 meV the length √(ħ/2mω) is 11.4 Å. The polaron is bound by 71.1 meV, and its mass is 1.4. With the band's anisotropy, the coupling adds to the polaron's mass, to first order, as α = 3.07 would in a round band. The bands' mixing, which is left out, would make the polaron heavier. By direction and band, the masses run from about 0.14 to 82 or more, so one mass stands for them only roughly.", "Each band within 0.12 eV of an edge is calculated out to 0.4 Å⁻¹ from it, and interpolated smoothly between the calculated directions. The conductivity mass is from the carriers' mean squared speed in those bands, by Boltzmann's weights. Their kT is set to two fifths of the phonons' energy, so that a parabolic band's current would be carried at that energy.", "For the coupling and the range of masses, a band is taken as a parabola in each direction, which understates α and the polaron's mass where it flattens further out. Where it doesn't reach the phonons' energy, the parabola is fitted where it comes nearest to that, and is rough. In the coupling, a split-off band counts by its Boltzmann factor at 300 K, or is left out if it's over 0.04 eV away and flat in some direction. A polaron's mass is the conductivity mass times the factor that Feynman's whole solution gives for the ellipsoid that best fits its band.", "With so narrow a calculated gap, ε∞ and a light band's mass can be far off, and the polarons' values with them."]}, "run_times": {"this_property": ["r²SCAN DFPT Γ-point phonons, permittivity and Born charges with their ground state (8 atoms, 144 k-points, further k-points of its own for the field's response): 42 s on 16 vCPUs (AMD EPYC).", "r²SCAN single point with band energies (8 atoms, 54 k-points, bands at 56 k-points): 18 s on 4 vCPUs (AMD EPYC).", "r²SCAN single point with band energies (8 atoms, 54 k-points, bands at 169 k-points): 31 s on 4 vCPUs (Intel Xeon).", "Together these used 14 vCPU-minutes."]}}